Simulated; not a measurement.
{"formula": "Cr3SBr7", "space_group": "P3m1", "property": "magnetic ordering temperature, exchange couplings and magnons", "method": {"name": "r²SCAN+U+rVV10 (U = 1 eV on Cr) fit to collinear orders' energies, with a classical Monte Carlo", "program": "The DFT code and UppASD 6.0.2", "known_error": "On oxides and fluorides with a U it was mostly too low, and came within a quarter of the measured ordering temperature for 7 of 9 in our first test but only 1 of 11 in a second, where it gave 0.1 to 2 times the measured one, and it was far too high for a ferromagnetic iodide."}, "notes": ["The couplings are from the energies of collinear orders, with the relaxed crystal held. 17 runs were made, in cells of up to 22 atoms. The k-meshes have 18 to 48 points.", "The Curie–Weiss temperature is much rougher than an ordering temperature, and can have the wrong sign where couplings compete.", "A coupling's neighbours are the number of such pairs that an atom of its first site has, on average.", "With the same couplings, quantum spins S would have mean-field and Curie–Weiss temperatures (S + 1)/S times as large as these classical ones.", "With a U the couplings and magnons may still be too strong. Classical spins order too low, which can hide that in the temperature.", "The remaining notes are on the crystal's structure and ground state.", "In our tests on five chlorides and bromides, the gap in r²SCAN with a U was up to 1.5 eV too narrow.", "r²SCAN+U+rVV10 can choose the wrong magnetic order, or give one to a crystal that really has none."], "structure": {"cell": {"a": 7.228, "c": 6.043}, "sites": [["Cr", "3d", 0.1611, 0.8389, 0], ["S", "1a", 0, 0, 0.2031], ["Br", "1b", "1/3", "2/3", 0.7552], ["Br", "3d", 0.4972, 0.5028, 0.2317], ["Br", "3d", 0.8371, 0.1629, 0.7557]], "relaxed_in": "r²SCAN+U+rVV10 (U = 1 eV on Cr)", "starting_structure": "a calculated one, made by putting other elements into a structure from the Materials Project or the Crystallography Open Database and relaxing it with the learned potential PET-OMat"}, "values": {"curie_temperature_K": 70, "mean_field_temperature_K": 223, "curie_weiss_temperature_K": 223, "model_keeps_the_order": true, "magnon_bandwidth_meV": 62, "spin_wave_stiffness_meV_Å2": 36, "exchange_stiffness_pJ_per_m": 0.47, "mean_spins_with_what_they_induce_μB": {"Cr": 3.0}, "chief_couplings": [{"pair": "Cr–Cr", "distance_Å": 3.49, "neighbours": 2, "J_meV": 23.5}, {"pair": "Cr–Cr", "distance_Å": 3.73, "neighbours": 2, "J_meV": 6.5}, {"pair": "Cr–Cr", "distance_Å": 6.26, "neighbours": 4, "J_meV": 0.15}, {"pair": "Cr–Cr", "distance_Å": 6.98, "neighbours": 4, "J_meV": 0.17}, {"pair": "Cr–Cr", "distance_Å": 7.1, "neighbours": 4, "J_meV": 0.09}, {"pair": "Cr–Cr", "distance_Å": 7.23, "neighbours": 4, "J_meV": -0.9}, {"pair": "Cr–Cr", "distance_Å": 7.23, "neighbours": 2, "J_meV": -0.29}]}, "ground_state": {"method": "r²SCAN+U+rVV10", "program": "dft", "energy_above_hull_meV_per_atom": 24, "magnetic_order": "ferromagnetic"}, "notes_on_the_results": {"notes": ["They are fitted to E = −Σ J e·e over pairs of unit vectors, so a positive J favours parallel spins. There are 8 couplings, out to 7.2 Å, which take in those of longer bonds. Of the couplings, 1 is too small to tell from none, and taken as none. The fit misses the energies by 0.14 meV per spin, where those energies span 41 meV per spin.", "All of one atom's couplings add up to: Cr +57.5 meV.", "In the model this order is stable against every small turn, so no spiral, canting or other order lies lower.", "The magnons are from linear spin-wave theory without anisotropy. Their stiffness is the geometric mean of three principal values that run from 13 to 59 meV Å²."]}, "run_times": {"this_property": ["r²SCAN+U+rVV10 single point, 2 runs (11 atoms, 48 k-points, spin-polarised): 22 to 30 s each on 4 vCPUs (Intel Xeon).", "r²SCAN+U+rVV10 single point, 15 runs (22 atoms, spin-polarised): from 10 s (18 k-points) to 22 s (24 k-points) on 16 vCPUs (Intel Xeon), summing to 3.9 min.", "UppASD, classical Heisenberg Monte Carlo temperature scan with the model's ground state and spin waves (3 spins and 33 couplings per cell, supercells of some thousands of spins): 19 s on 16 vCPUs (Intel Xeon).", "Together these used 71 vCPU-minutes."]}}